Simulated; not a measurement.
{"formula": "MoIrPt2", "space_group": "Pmm2", "property": "orbital make-up of the electronic states", "method": {"name": "r²SCAN, with Löwdin's projections of the states", "program": "our DFT code", "known_error": "In our tests on 61 crystals, our DFT code and VASP agreed within 0.05 eV on a centre and 1 point on a share nine times in ten, but another choice of orbitals often changes a share by 10 to 60% of itself, and typically moves a centre by 0.1 eV, or by 0.3 for an early metal's d and 0.7 for a metal's p."}, "notes": ["Our DFT code projects the states on free atoms' orbitals, made orthogonal by Löwdin's method, and our own script averages over energy, so counts and shares are approximate.", "A shell's centre is the mean energy of the middle 80% of its filled states, over all its element's atoms, and its marks are the means around their 10% and 90% points. Its count includes its share of the bonds, so a formally empty shell has one too.", "Energies are from the Fermi level, and states are counted down to −12 eV, or −17 for Mo 4d. A shell may have gaps between its marks, so its centre is a mean and needn't be a level. Weight in a distant band can pull a mark far out, and the centre too.", "Densities of states are of both spins, and are converged to about 5%, except beside narrow peaks and in dips. Those at the Fermi level are averaged over about 0.1 eV, so beside a steep edge they take in its tail.", "The rest of the states lies in shells that aren't named, such as most elements' outer s, or in no orbital, as between the atoms. Most metals' empty p shells aren't projected on, so their neighbours' counts and shares take in part of that weight.", "These states are calculated without spin–orbit coupling, which would split Ir 5d and Pt 5d."], "structure": {"cell": {"a": 2.748, "b": 3.917, "c": 5.558}, "sites": [["Mo", "1a", 0, 0, 0], ["Ir", "1d", 0.5, 0.5, 0.2293], ["Pt", "1a", 0, 0, 0.4872], ["Pt", "1d", 0.5, 0.5, 0.7437]], "relaxed_in": "r²SCAN", "starting_structure": "a calculated one from the Alexandria database"}, "values": {"filled_shells": {"Mo 4d": {"electrons_per_atom": 5.1, "centre_eV": -3.2, "lower_mark_eV": -6.3, "upper_mark_eV": -0.6}, "Ir 5d": {"electrons_per_atom": 7.9, "centre_eV": -3.43, "lower_mark_eV": -6.2, "upper_mark_eV": -0.8}, "Pt 5d": {"electrons_per_atom": 8.9, "centre_eV": -3.89, "lower_mark_eV": -6.4, "upper_mark_eV": -1.1}}, "states_at_the_fermi_level_per_eV_per_atom": 0.67, "mean_states_per_eV_per_atom_in_ranges_from_the_fermi_level": {"−1.5 to 0 eV": 0.94, "−0.3 to 0 eV": 0.81, "0 to 0.3 eV": 0.63, "0 to 1.5 eV": 0.71}, "shares_at_the_fermi_level_percent": {"Pt 5d": 36, "Mo 4d": 34, "Ir 5d": 21, "the rest": 9}, "states_at_the_fermi_level_per_eV_per_atom_of_its_element": {"Mo 4d": 0.93, "Ir 5d": 0.56, "Pt 5d": 0.48}}, "ground_state": {"method": "r²SCAN", "program": "our DFT code", "energy_above_hull_meV_per_atom": 84, "magnetic_order": "none"}, "notes_on_the_results": {"notes": ["Within 1.5 eV of the Fermi level the density of states, per eV and atom and averaged over about 0.1 eV, is highest (1.20) at −0.85 eV. Within 1.5 eV of the Fermi level it is lowest (0.62) at +0.25 eV."]}, "run_times": {"this_property": ["Our DFT code, r²SCAN single point with density of states (4 atoms, 819 k-points, 4,896-point k-mesh for the density of states): 54 s on 4 vCPUs (AMD EPYC)."]}}